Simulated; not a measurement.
{"formula": "ZnAl2O4", "space_group": "Fd-3m", "property": "the band gap in LAK, TASK, mTASK or HLE17, semilocal stand-ins for a hybrid", "method": {"name": "a meta-GGA made for gaps, starting from the crystal as relaxed in r²SCAN", "program": "VASP 6.6.1", "settings": {"functional": "LAK"}, "run_in": "LAK", "in_general": "Each meta-GGA is self-consistent on the ground state's structure and magnetic order, without spin–orbit coupling. In our tests against measured gaps, mean errors for s–p semiconductors and wide-gap insulators were: TASK +0.1 and −0.5 eV, mTASK +0.4 and +0.5, LAK −0.2 and −2.4, HLE17 −0.3 and −1.7, and r²SCAN −0.6 and −2.5. All were low for oxides with empty d shells, and TASK averaged −0.7 in oxides and fluorides. VASP gives the levels, and our own scripts find the band edges. Any check in GPAW calls Libxc through a wrapper of our own for LAK and HLE17, and makes some of its PAW files afresh."}, "values": {"band_gap_in_LAK_in_eV": 5.01, "excess_of_the_least_direct_gap_over_the_band_gap_in_LAK_in_eV": 0}, "structure": {"origin_choice": 2, "cell": {"a": 8.079}, "sites": [["Zn", "8a", 0.125, 0.125, 0.125], ["Al", "16d", 0.5, 0.5, 0.5], ["O", "32e", 0.2641, 0.2641, 0.2641]], "relaxed_in": "r²SCAN", "starting_structure": "a measured one from the Crystallography Open Database"}, "notes_on_the_results": {"notes": ["Band gap in LAK, by VASP, on the structure that r²SCAN gave: 5.01 eV, direct, at Γ.", "Band gap in r²SCAN itself, by our DFT code in the ground state: 4.77 eV, direct, at Γ."]}, "run_times": {"this_calculation": ["VASP, LAK ground state and band-edge search (14 atoms, 4×4×4 k-mesh): 1.9 min on 16 vCPUs (AMD EPYC)."]}}